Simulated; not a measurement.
{"molecule": "In(MeCp)Me2", "what": "The cross section and rate for the ionisation of dimethyl(methylcyclopentadienyl)indium by electrons, with its polarisability, in the gas", "formula": "C8H13In", "ligands": {"MeCp": "methylcyclopentadienyl", "Me": "methyl"}, "about": "Each species is calculated as one molecule in vacuum, in its lowest form found. Molecules are chosen to fill series, and some have never been made.", "series": ["The ions of M(MeCp)Me2, in the gas", "The ions of InMe2X, in the gas", "The ions of In(MeCp)Meₙ, in the gas"], "method": {"structure": "The lowest form found of the neutral, a singlet, from starts that the learned potential OrbMol-v2 proposed. It was relaxed in ωB97X-D3(BJ), in PySCF.", "cross_section": "The binary-encounter-Bethe (BEB) model of Kim and Rudd (Phys. Rev. A 50, 3954), a formula with no fitted constant, on the binding and kinetic energies of Hartree–Fock orbitals from PySCF 2.15.1. Those are in def2-TZVP. The level with the largest share (97%) of the orbital that ωB97X-D3(BJ)'s ion lacks is moved to ωB97M-V's vertical ionisation energy, as is any that lies above that, and the others keep Hartree–Fock's energies, which are often too deep. The rates depend strongly on those levels, so they're rougher than the peak. It's the total over all the ions that a collision gives, but leaves out excitation followed by autoionisation. Orbitals of like energies are listed together. Atoms beyond Ne have that basis uncontracted, and SBKJC core potentials, after Huo and Kim (Chem. Phys. Lett. 319, 576). Ionisation from those cores is left out.", "on_G₀W₀'s_levels": "The same sum, on ωB97X-D3(BJ)'s orbitals in that basis, with their binding energies from PySCF's G₀W₀ (density-fitted, by analytic continuation), and with no level moved. Each estimates a band of the photoelectron spectrum, without spin–orbit coupling, though beyond about 20 eV a real band often breaks up into satellites. Levels that DFT puts deeper than 40 eV only keep DFT's energies, and are marked so. A level's make-up is Löwdin's, in the free atoms' orbitals.", "dipole_and_polarisability": "ωB97M-V without its VV10 term, in PySCF, with all electrons in x2c-TZVPPall and diffuse functions. The polarisability is the electronic part alone, from the dipole in small static fields."}, "checks_against_measurements": ["On 13 measured peak cross sections of main-group molecules (etchants, CO2 and halides of Si, Ga, Ge and Sn), BEB on Hartree–Fock's levels is off by a mean of 1.54 Å² (20.6%), and it misses the limits that were set beforehand (20% in values, 50% in their differences, and 85% of those with the right sign). Its mean signed error is -9.8%, and its largest is 3.71 Å². Its differences between related molecules are 38% off, and 10 of the 11 that are clearly not zero have the right sign. On those 13, BEB on G₀W₀'s levels is off by 22.7%, and misses the limits too. On 7 more (alcohols, oxides of nitrogen and C2H2), which are too few to judge, the two are off by 12.5% and 20.6%, or 16.1% and 19.5% with a rough value for SiMe4.", "The rates, and the cross sections away from the peak, aren't checked.", "On 240 measured photoelectron bands up to 20 eV, of 50 small closed-shell molecules with no metal (matched in order), G₀W₀ is off by a mean of 0.24 eV (1.6%) and at most 1.0 eV, which passes the limit of 3% that was set beforehand. On 58 measured first bands of closed shells, many with heavy atoms, G₀W₀ is off by a mean of 0.15 eV (1.3%) and at most 0.5 eV, which passes the limit of 3% that was set beforehand. Radicals' aren't checked.", "On 16 measured polarisabilities (of hydrides, halides, three metallocenes and OsO4), ωB97M-V is off by a mean of 0.31 Å³ (3.6%), which passes the limit of 6% that was set beforehand, as do its trends. It had no case like this one, so this counts as unchecked."], "vertical_ionisation_energy_eV": {"ωB97M-V": 7.72, "PBE0-D3(BJ)": 7.6, "r²SCAN-D4": 7.51, "B2GP-PLYP-D3(BJ)": 7.76}, "Hartree–Fock_orbitals_[binding_eV,kinetic_eV,electrons]": [[7.9, 30.5, 2, "moved to the ionisation energy"], [8.2, 29.9, 2], [10.1, 30.7, 2], [11.8, 28.4, 2], [13.2, 35.7, 2], [13.7, 38.3, 2], [14.1, 31.3, 2], [14.4, 34.5, 2], [14.6, 26.5, 8], [14.8, 26.0, 2], [15.5, 28.2, 2], [15.8, 23.5, 2], [18.1, 30.4, 2], [19.2, 33.6, 2], [19.9, 35.2, 2], [24.3, 41.4, 6], [25.5, 46.2, 2], [27.1, 65.6, 2], [27.6, 115.2, 8], [27.8, 91.5, 2], [31.4, 38.6, 2], [96.9, 89.6, 6], [144.1, 59.7, 2], [305.2, 435.9, 16]], "BEB_cross_section_Å²": {"8 eV": 0.0696, "10 eV": 1.01, "12 eV": 2.19, "15 eV": 4.3, "20 eV": 9.37, "30 eV": 16.6, "50 eV": 22.7, "70 eV": 23.9, "100 eV": 23.2, "200 eV": 18.5, "500 eV": 10.9, "1000 eV": 6.65}, "its_peak": {"eV": 73, "Å²": 23.9}, "BEB_rate_coefficient_for_Maxwellian_electrons_m³_per_s": {"kT = 2 eV": {"value": 1.2e-15, "with_the_methods'_highest_and_lowest_ionisation_energies": [1.2e-15, 1.3e-15]}, "kT = 3 eV": {"value": 7.1e-15, "with_the_methods'_highest_and_lowest_ionisation_energies": [7e-15, 7.4e-15]}, "kT = 5 eV": {"value": 3.8e-14, "with_the_methods'_highest_and_lowest_ionisation_energies": [3.7e-14, 3.8e-14]}, "kT = 10 eV": {"value": 1.7e-13, "with_the_methods'_highest_and_lowest_ionisation_energies": [1.7e-13, 1.8e-13]}}, "on_G₀W₀'s_levels": {"G₀W₀_levels_[binding_eV,kinetic_eV,electrons,make-up]": [[7.8, 33.0, 2, "90% C 2p"], [8.0, 31.6, 2, "92% C 2p"], [9.6, 31.8, 2, "78% C 2p"], [11.1, 29.8, 2, "74% C 2p"], [12.1, 36.5, 2, "73% C 2p, 25% H 1s"], [12.3, 39.4, 2, "88% C 2p"], [13.0, 35.7, 4, "72% C 2p, 23% H 1s"], [13.7, 26.3, 10, "60% C 2p, 35% H 1s"], [14.3, 28.7, 2, "61% C 2p, 33% H 1s"], [14.4, 23.8, 2, "74% C 2p"], [16.3, 32.3, 2, "63% C 2p, 21% H 1s"], [17.1, 33.2, 2, "54% C 2p, 24% H 1s"], [17.6, 36.0, 2, "50% C 2p, 23% C 2s"], [20.9, 42.5, 2, "45% C 2s, 29% C 2p"], [21.6, 47.3, 6, "45% C 2s, 28% H 1s"], [23.4, 87.6, 2, "59% In 4d, 22% C 2s"], [23.8, 112.5, 6, "91% In 4d"], [23.9, 69.4, 2, "39% In 4d, 35% C 2s"], [24.0, 105.1, 2, "84% In 4d"], [26.3, 39.2, 2, "64% C 2s, 22% C 2p"], [84.7, 89.9, 6, "100% In 4p", "DFT's"], [127.8, 60.5, 2, "98% In 4s", "DFT's"], [279.2, 435.5, 16, "99% C 1s", "DFT's"]], "BEB_cross_section_Å²": {"8 eV": 0.0385, "10 eV": 1.03, "12 eV": 2.29, "15 eV": 5.26, "20 eV": 11.1, "30 eV": 19.4, "50 eV": 25.8, "70 eV": 27.0, "100 eV": 26.0, "200 eV": 20.6, "500 eV": 12.1, "1000 eV": 7.35}, "its_peak": {"eV": 70, "Å²": 27.0}, "BEB_rate_coefficient_for_Maxwellian_electrons_m³_per_s": {"kT = 2 eV": 1.3e-15, "kT = 3 eV": 8e-15, "kT = 5 eV": 4.4e-14, "kT = 10 eV": 2e-13}, "agreement": "Its first level, at 7.83 eV, is 1% above ωB97M-V's vertical ionisation energy. Its peak is 13% above that on Hartree–Fock's levels, and its rate at kT = 3 eV is 13% above theirs."}, "in_ωB97M-V": {"dipole_moment_D": 1.48, "mean_polarisability_Å³": 19.8}, "atoms_in_ωB97X-D3(BJ)_Å": "In 0.000 0.000 0.000; C 1.451 1.807 -0.500; C 1.652 2.314 0.813; C 1.040 3.567 1.377; C 2.491 1.412 1.500; C 2.824 0.344 0.647; C 2.196 0.558 -0.610; H 1.007 2.354 -1.336; H 0.548 4.161 0.591; H 1.806 4.202 1.850; H 0.285 3.341 2.149; H 2.782 1.501 2.549; H 3.456 -0.510 0.898; H 2.410 0.030 -1.541; C -0.402 -0.226 2.079; H 0.397 -0.811 2.555; H -1.364 -0.735 2.241; H -0.433 0.762 2.560; C -1.061 -0.633 -1.754; H -2.132 -0.386 -1.682; H -0.975 -1.724 -1.881; H -0.647 -0.147 -2.650", "run_times": ["ωB97X-D3(BJ) relaxations of a neutral species, with its vibrations, and its single points in four functionals and with spin–orbit coupling, and its ions at that structure, its Hartree–Fock orbitals and its dipole in small fields, in PySCF (22 atoms): 2,122 s on 8 vCPUs (AMD EPYC).", "ωB97X-D3(BJ) single points of a neutral and its cation, with the neutral's Hartree–Fock orbitals and G0W0 levels, in PySCF (22 atoms): 126 s on 8 vCPUs (AMD EPYC)."]}